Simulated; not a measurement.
{"formula": "C10H12ClNO2", "space_group": "P-1", "property": "relaxed structure and formation energy", "method": {"name": "r²SCAN+rVV10", "program": "dft", "known_error": "On molecular and organic crystals with hydrogen in our tests, none with a Hubbard U, it put 14 formation energies 0.1 eV per atom below their measured enthalpies, and made volumes 5% too small, on average. Its competing phases and elements may have used any of our builds. Put on one zero, their energies agreed within 0.13 meV per atom in nine of ten, but about one magnetic run in fifty ended in another state."}, "notes": ["The hull is built from a list of measured and predicted phases of these elements, in the same method. Most of those were relaxed by a learned potential and then loosely by DFT, which in a few left the potential's cell as it was.", "The formation energy leaves out zero-point energy, which matters with so much hydrogen, and in our tests those of compounds rich in N–H bonds lay 0.06 to 0.19 eV per atom below their measured enthalpies.", "The cohesive energy is relative to free atoms, and not to free molecules.", "An organic compound can lie far above the hull and still keep, since its bonds change only over high barriers.", "The groups are judged by their atoms' distances, and leave out bonds to metals.", "A label such as C1 counts that element's sites, in the structure's order.", "The formation energy is relative to graphite, H₂ molecules, O₂ molecules, N₂ molecules and Cl₂ molecules.", "Our list of phases has no other structure of this formula, so none was compared.", "In a crystal of molecules, the gap in r²SCAN+rVV10 was typically 35 to 45% narrower than by G₀W₀ in our tests."], "values": {"formation_energy_eV_per_atom": -0.24, "energy_above_hull_meV_per_atom": 218, "cohesive_energy_eV_per_atom": 4.74, "band_gap_eV": 3.32, "gap_is_direct": false, "least_direct_gap_eV": 3.33, "density_g_per_cm3": 1.46, "volume_Å3_per_atom": 9.32, "magnetic_order": "none", "covalent_groups_of_non_metals_per_formula_unit": {"C10H12ClNO2": 1}, "dimensions_of_bonding": 0, "is_polar": false, "nearest_neighbours_Å": {"H–N": 1.01, "C–H": 1.08, "C–O": 1.22, "C–N": 1.37, "C–C": 1.38, "C–Cl": 1.74}, "neighbours": {"C1, C5, C9 and C10": "1 H at 1.08 Å and 2 C at 1.38 to 1.41 Å (C–C–C 119 to 121°)", "C2": "1 N at 1.37 Å and 2 C at 1.40 and 1.41 Å", "C3": "3 H at 1.09 Å and 1 C at 1.50 Å", "C4": "2 H at 1.10 Å (106° apart), 1 N at 1.43 Å and 1 C at 1.51 Å (N–C–C 109°)", "C6": "2 O at 1.22 and 1.32 Å (124° apart) and 1 C at 1.51 Å", "C7": "2 H at 1.09 Å (109° apart), 1 O at 1.46 Å and 1 C at 1.50 Å (O–C–C 107°)", "C8": "2 C at 1.39 Å (121° apart) and 1 Cl at 1.74 Å", "H1, H2, H3, H4, H5, H6, H8, H9, H10, H11 and H12": "1 C at 1.08 to 1.10 Å", "H7": "1 N at 1.01 Å, facing 1 O at 2.09 Å (N–H···O 160°)", "O1": "2 C at 1.32 and 1.46 Å (116° apart)", "O2": "1 C at 1.22 Å", "N": "1 H at 1.01 Å and 2 C at 1.37 and 1.43 Å (C–N–C 123°)", "Cl": "1 C at 1.74 Å"}, "lowest_mixture_of_other_formulas": [{"formula": "C", "share_of_atoms": 0.346}, {"formula": "H2O", "space_group": "R-3", "share_of_atoms": 0.231, "formation_energy_eV_per_atom": -1.067, "structure_is_from": "the Materials Project"}, {"formula": "NH4Cl", "space_group": "P-43m", "share_of_atoms": 0.231, "formation_energy_eV_per_atom": -0.706, "structure_is_from": "the Materials Project"}, {"formula": "CH4", "space_group": "I-43m", "share_of_atoms": 0.192, "formation_energy_eV_per_atom": -0.258, "structure_is_from": "the Materials Project"}], "energy_above_that_mixture_meV_per_atom": 218}, "structure": {"cell": {"a": 5.216, "b": 7.132, "c": 13.831, "alpha": 78.28, "beta": 89.35, "gamma": 74.32}, "sites": [["C", "2i", 0.0183, 0.4764, 0.1803], ["C", "2i", 0.0188, 0.6309, 0.6432], ["C", "2i", 0.016, 0.9599, 0.8751], ["C", "2i", 0.0425, 0.7637, 0.4654], ["C", "2i", 0.1298, 0.3662, 0.2714], ["C", "2i", 0.1432, 0.0971, 0.6172], ["C", "2i", 0.1885, 0.954, 0.7876], ["C", "2i", 0.2459, 0.4092, 0.827], ["C", "2i", 0.2831, 0.5108, 0.6522], ["C", "2i", 0.3959, 0.4004, 0.7438], ["H", "2i", 0.0396, 0.8925, 0.1075], ["H", "2i", 0.1243, 0.6216, 0.4425], ["H", "2i", 0.1344, 0.4719, 0.1149], ["H", "2i", 0.1649, 0.0809, 0.1389], ["H", "2i", 0.1237, 0.8535, 0.9394], ["H", "2i", 0.2123, 0.8252, 0.4727], ["H", "2i", 0.282, 0.1614, 0.4459], ["H", "2i", 0.2532, 0.8058, 0.771], ["H", "2i", 0.3338, 0.274, 0.2782], ["H", "2i", 0.3632, 1.0067, 0.7967], ["H", "2i", 0.4035, 0.5048, 0.5879], ["H", "2i", 0.3992, 0.6901, 0.2501], ["O", "2i", 0.0272, 0.0875, 0.7029], ["O", "2i", 0.3698, 0.0039, 0.6059], ["N", "2i", 0.1007, 0.2595, 0.4459], ["Cl", "2i", 0.389, 0.2756, 0.9426]], "relaxed_in": "r²SCAN+rVV10", "before_relaxation": {"source": "a measured one from the Crystallography Open Database", "space_group": "P-1", "cell": {"a": 5.373, "b": 7.575, "c": 14.127, "alpha": 75.83, "beta": 87.73, "gamma": 72.99}, "sites": [["C", "2i", 0.0104, 0.4718, 0.1851], ["C", "2i", 0.0211, 0.6341, 0.6404], ["C", "2i", 0.0267, 0.959, 0.8745], ["C", "2i", 0.0356, 0.7656, 0.4626], ["C", "2i", 0.1209, 0.3653, 0.2746], ["C", "2i", 0.1487, 0.0983, 0.6177], ["C", "2i", 0.1934, 0.9543, 0.787], ["C", "2i", 0.247, 0.4179, 0.821], ["C", "2i", 0.2792, 0.5197, 0.6483], ["C", "2i", 0.3911, 0.4123, 0.7386], ["H", "2i", 0.0292, 0.9139, 0.1164], ["H", "2i", 0.1055, 0.6437, 0.4464], ["H", "2i", 0.1073, 0.47, 0.1292], ["H", "2i", 0.1228, 0.0802, 0.1354], ["H", "2i", 0.1254, 0.8741, 0.9314], ["H", "2i", 0.1796, 0.8146, 0.47], ["H", "2i", 0.2422, 0.1814, 0.4453], ["H", "2i", 0.251, 0.8265, 0.777], ["H", "2i", 0.2939, 0.2912, 0.2788], ["H", "2i", 0.3456, 0.9932, 0.7962], ["H", "2i", 0.3766, 0.5155, 0.5926], ["H", "2i", 0.4367, 0.6634, 0.2564], ["O", "2i", 0.0353, 0.0851, 0.7034], ["O", "2i", 0.3685, 0.0108, 0.6058], ["N", "2i", 0.0998, 0.2584, 0.4476], ["Cl", "2i", 0.3897, 0.2869, 0.9349]]}}, "measured": ["Measured at an unlisted temperature: a = 5.373 Å, b = 7.575 Å, c = 14.127 Å, α = 75.83°, β = 87.73° and γ = 72.99° (Bouali et al., Acta Crystallographica E, 2014; COD 2239900). The relaxed volume is 9.1% smaller. In the measured cell, the relaxed fractional coordinates put every atom but H within 0.13 Å of its measured place, and every H within 0.25 Å. A measured place of H is often rough, above all where it was found with X-rays, which hardly see H and put it too near the atom that it is bonded to."], "notes_on_the_results": {"notes": ["DFT reaches this structure both by itself and after a learned potential has taken the relaxation's first steps. No distortion of lower symmetry was looked for, except any that an order of spins or orbitals brings, so the crystal may be unstable against one.", "Its volume ends 9% smaller than in the measured structure from which it began. The calculation leaves out thermal and zero-point expansion.", "The strongest bonds, judged by their lengths, form separate C₁₀H₁₂O₂NCl groups, and the shortest contact between those is H–O at 2.09 Å. Between atoms other than H it is O–N at 3.06 Å.", "No moments survive from a start with parallel spins.", "The band gap is indirect, from the zone-boundary point k = (0.5, 0, 0) to the zone-boundary point k = (0, 0.5, 0). The least direct gap lies at the zone-boundary point k = (0.5, 0, 0). Here k is in the reciprocal axes of the conventional cell."]}, "run_times": {"relaxation_and_ground_state": ["The learned potential PET-MAD, first guess at the structure, which DFT may not use (52 atoms): 41 s on 4 vCPUs (AMD EPYC).", "r²SCAN+rVV10 single point, 2 runs (52 atoms, 24 k-points, spin-polarised): 11 to 14 s each on 16 vCPUs (AMD EPYC).", "r²SCAN+rVV10 relaxation, 5 runs (52 atoms): from 11 s (24 k-points, 2 steps) to 37 s (24 k-points, 16 steps) on 16 vCPUs (AMD EPYC), summing to 1.9 min.", "r²SCAN+rVV10 single point with band energies, 3 runs (52 atoms, 24 k-points): from 11 s (bands at 29 k-points) to 17 s (bands at 83 k-points) on 16 vCPUs (AMD EPYC), summing to 39 s.", "Together these used 50 vCPU-minutes."]}}